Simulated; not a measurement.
{"material": "amorphous SiO₂/largely crystalline HfO₂ with an oxide layer of 75% Be and 25% Tb", "family": "dipole layers between amorphous silica and largely crystalline hafnia", "design": {"dopant": "Be", "codopant": "Tb", "share": 25}, "added_cations_1e14_per_cm2": {"Be": 5.44, "Tb": 1.81}, "method": "Learned potentials made this structure. NEP89 quenched the two films, and PET-MAD relaxed them, and then, with every mass set to 25 u, melted the middle of the stack at 5000 K, held it at 3200 K for 4.5 ps, cooled it to 1400 K in 9 ps and then to 100 K, and relaxed it. r²SCAN in our DFT code at 500 eV (PAW, Γ point, dipole correction) then relaxed it for up to 12 steps, towards 0.12 eV/Å. Atoms tagged 0 stayed where the potentials put them, and those tagged 2 moved as one body. The undoped stacks' and crystalline oxides' values were calculated beforehand in our DFT code, with the same PAW files. A threshold shift is the vacuum step of a blank, which is the same stack with a layer of HfO₂, less this stack's. The learned potential is poor for open 4f shells, so it melted Y in place of Tb, and only the DFT relaxation tells the two apart. There Tb is trivalent, with its 4f electrons held in the core, so their levels are left out of the gap.", "check_against_measurements": "This method missed its check: for six elements, differences between mean shifts were 0.32 V off, where 0.25 was allowed and predicting no change gives 0.44. That supports a large change's direction, and not its size. The other quantities are unchecked. No measured shift was compared for Be. No measured shift was compared for Tb.", "limits": "There is no silicon channel, gate metal or fixed charge, and the layer was put at the interface by hand. The potentials have no explicit long-range electrostatics. PET-MAD's energies favour large dipoles more than r²SCAN's do, so it probably exaggerates differences between layers. The slab's free faces can set its gap. The melt's height is fixed by an assumed volume for each oxide, which the added thickness mostly repeats.", "note": "This is one small glass. Its step scatters from glass to glass by 0.6 to 1.2 V, depending on the layer, so only the mean of many is a prediction. A state's shares are as our DFT code divides it among the atoms, and another division would give other shares.", "caution": "Some of these results are doubtful; see the notes after them.", "zero_of_the_shifts": "The blank only adds HfO₂ to HfO₂, which should shift nothing, yet its vacuum step lies 0.26 ± 0.05 V from that of the stack with no layer, for an unknown cause. So the zero of these shifts is unsure by about that much, and those from the blank were mostly more negative than the measured ones. This layer's mean shift is negative from the blank and positive from the stack with no layer, so the calculation doesn't show which way it moves a threshold.", "threshold_shift_of_all_cells_V": {"mean": -0.131, "standard_error": 0.073, "cells": 128, "mean_from_the_stack_with_no_layer": 0.133}, "r2SCAN": {"vacuum_step_hafnia_less_silica_eV": -2.349, "slab_gap_eV": 3.496, "highest_filled_state_shares": {"O": 0.93, "Si": 0.01, "Hf": 0.01, "Tb": 0.01, "Be": 0.04}, "lowest_empty_state_shares": {"O": 0.51, "Si": 0.0, "Hf": 0.49, "Tb": 0.0, "Be": 0.0}, "threshold_shift_V": 0.674, "largest_force_left_eV_per_angstrom": 0.307, "dopants": {"Be": {"effective_coordination_number": 2.94, "oxygen_bond_angstrom": 1.549, "share_of_its_oxygens_on_Si": 0.56, "share_of_its_oxygens_on_Hf": 0.56}, "Tb": {"effective_coordination_number": 5.03, "oxygen_bond_angstrom": 2.271, "share_of_its_oxygens_on_Si": 0.55, "share_of_its_oxygens_on_Hf": 0.64}}, "Si_O_Si_bridges": 38, "oxygens_on_one_Si": 20, "O_O_bonds": 0}, "structure_from_the_learned_potentials": {"cell_angstrom": [10.5, 10.5, 28.0], "elements": "O O O Si O O O Si Si Si O O O O Si O O O O O O O O O O Si Si O O O Si Si O Si O O Si O O O Si Si Si O Si O O Si O O O O O O O O Si O Si O O Si Si O Si O Si Si O Si O O O Hf O O Hf O O Hf O O O Hf O O Hf Hf Hf O O Hf Hf O O O Hf Hf O O O O O O O Hf O Hf Hf Hf O O O O O O O Hf O O Hf O O Hf O Hf O O O Hf Hf O Hf O O O O O O O O Hf Hf O Tb Be Be O Be O Be O O O O O O Tb Be O Be", "tags": "10011101101011011000001010011010111000100000101001110010001011000011011122122111111212222111221121222212211112121222111122112111111121211222212111111111111111111", "positions_angstrom": [[5.02, 8.226, 14.872], [8.244, 7.063, 5.179], [1.873, 1.411, 6.998], [2.051, 1.757, 12.966], [0.576, 5.806, 11.915], [2.374, 6.097, 10.143], [1.326, 9.439, 7.268], [7.195, 5.884, 11.034], [10.314, 2.995, 9.56], [7.905, 9.722, 8.475], [3.32, 6.361, 14.287], [9.821, 8.393, 6.458], [8.041, 3.986, 15.363], [2.414, 0.769, 11.78], [4.308, 3.884, 6.388], [10.073, 0.282, 12.469], [6.073, 2.298, 9.63], [9.495, 9.501, 8.804], [7.973, 9.884, 5.264], [5.726, 4.216, 5.664], [7.394, 2.097, 5.532], [3.8, 10.243, 7.493], [6.979, 1.173, 11.854], [7.485, 3.846, 7.581], [7.32, 5.752, 9.404], [7.238, 3.66, 5.968], [0.405, 1.994, 6.748], [1.173, 3.64, 10.128], [5.852, 6.683, 11.37], [1.698, 5.361, 7.734], [1.523, 10.145, 15.086], [2.68, 9.256, 8.115], [4.275, 3.866, 10.71], [3.307, 10.099, 11.026], [9.601, 2.081, 10.691], [7.784, 0.582, 7.594], [1.443, 4.853, 6.204], [3.001, 4.612, 5.693], [4.752, 0.271, 10.795], [8.394, 4.509, 5.19], [8.338, 4.94, 8.439], [3.43, 1.327, 7.388], [1.965, 6.646, 8.674], [0.536, 7.417, 8.731], [3.465, 7.781, 15.085], [4.382, 4.26, 7.992], [9.382, 4.303, 9.436], [0.031, 8.687, 7.86], [7.431, 8.528, 7.436], [2.492, 9.738, 9.652], [3.447, 8.727, 11.842], [5.817, 0.664, 16.452], [0.649, 3.451, 6.111], [0.347, 5.81, 5.401], [7.006, 10.098, 9.747], [4.195, 2.248, 6.301], [9.213, 5.822, 5.716], [9.158, 5.789, 7.343], [6.231, 0.87, 10.476], [9.852, 1.128, 5.868], [9.554, 5.722, 14.066], [9.753, 1.81, 12.251], [8.248, 0.815, 6.04], [3.086, 7.684, 8.055], [8.273, 8.459, 6.021], [10.147, 2.132, 8.143], [9.804, 6.511, 12.57], [4.684, 3.174, 9.298], [3.798, 1.894, 8.86], [6.314, 7.553, 15.573], [8.546, 6.622, 11.581], [8.107, 10.499, 14.042], [9.203, 0.878, 20.545], [5.279, 9.715, 21.246], [2.926, 2.443, 18.131], [4.005, 2.572, 22.443], [5.478, 6.035, 20.933], [10.158, 4.334, 17.036], [5.427, 9.404, 19.173], [4.281, 3.896, 18.214], [9.51, 7.75, 19.962], [4.825, 5.892, 18.838], [1.486, 4.172, 15.147], [2.899, 7.598, 22.19], [7.811, 9.668, 18.142], [1.111, 4.248, 20.75], [5.372, 2.502, 20.903], [7.832, 0.835, 22.081], [0.441, 6.244, 20.733], [6.475, 5.984, 15.134], [9.931, 1.961, 16.09], [6.345, 0.589, 18.313], [2.658, 4.251, 22.052], [3.46, 9.553, 22.638], [9.066, 3.642, 20.083], [7.204, 6.872, 19.838], [0.04, 2.446, 21.01], [9.577, 7.503, 15.242], [6.078, 7.984, 21.735], [6.927, 5.823, 22.43], [3.865, 4.155, 20.407], [6.393, 4.221, 20.526], [0.622, 2.581, 12.923], [8.793, 9.356, 22.043], [1.204, 8.193, 21.28], [6.903, 3.807, 13.636], [0.528, 2.049, 18.974], [1.259, 8.397, 17.63], [9.452, 2.836, 18.114], [8.054, 7.457, 21.604], [6.102, 7.655, 17.215], [9.201, 2.505, 22.563], [2.44, 8.91, 14.563], [1.528, 2.581, 22.615], [1.629, 6.007, 22.494], [1.183, 0.589, 21.075], [3.261, 5.012, 16.825], [4.389, 7.848, 18.456], [9.764, 8.44, 17.122], [5.507, 2.435, 18.809], [10.29, 9.685, 20.482], [3.932, 7.625, 20.531], [7.701, 8.36, 15.358], [2.129, 0.724, 18.597], [6.216, 10.392, 22.821], [3.551, 4.313, 14.828], [2.786, 9.22, 18.773], [1.2, 6.544, 18.693], [4.95, 4.449, 13.286], [10.015, 3.483, 14.842], [1.324, 5.341, 16.921], [0.395, 9.972, 18.683], [7.965, 4.149, 21.928], [0.934, 6.994, 15.978], [6.496, 0.774, 20.516], [8.503, 6.292, 16.764], [8.792, 2.699, 13.294], [6.726, 2.588, 22.411], [9.357, 5.881, 21.94], [3.882, 0.776, 20.567], [4.084, 5.863, 22.452], [8.065, 7.717, 18.172], [2.758, 0.972, 22.214], [7.961, 1.682, 17.779], [3.84, 6.696, 11.809], [5.574, 1.909, 15.589], [1.246, 5.063, 10.725], [7.242, 4.463, 11.84], [9.442, 9.817, 13.426], [3.233, 7.744, 16.735], [7.675, 5.363, 15.888], [9.836, 8.038, 13.259], [4.813, 3.243, 16.031], [1.999, 0.999, 14.394], [6.232, 1.986, 14.173], [1.824, 10.337, 16.683], [3.159, 2.942, 13.152], [8.603, 0.105, 16.126], [4.244, 3.569, 12.175], [10.446, 9.703, 14.958], [7.094, 0.898, 13.337]]}, "structure_after_r2SCAN": {"cell_angstrom": [10.5, 10.5, 28.0], "elements": "O O O Si O O O Si Si Si O O O O Si O O O O O O O O O O Si Si O O O Si Si O Si O O Si O O O Si Si Si O Si O O Si O O O O O O O O Si O Si O O Si Si O Si O Si Si O Si O O O Hf O O Hf O O Hf O O O Hf O O Hf Hf Hf O O Hf Hf O O O Hf Hf O O O O O O O Hf O Hf Hf Hf O O O O O O O Hf O O Hf O O Hf O Hf O O O Hf Hf O Hf O O O O O O O O Hf Hf O Tb Be Be O Be O Be O O O O O O Tb Be O Be", "tags": "10011101101011011000001010011010111000100000101001110010001011000011011122122111111212222111221121222212211112121222111122112111111121211222212111111111111111111", "positions_angstrom": [[4.999, 8.015, 14.701], [8.244, 7.063, 5.179], [1.873, 1.411, 6.998], [2.109, 1.484, 12.977], [0.712, 5.556, 11.874], [2.404, 6.021, 10.092], [1.326, 9.439, 7.268], [7.284, 5.697, 11.034], [10.301, 2.94, 9.551], [7.905, 9.722, 8.475], [3.382, 6.062, 14.113], [9.821, 8.393, 6.458], [7.979, 3.706, 14.925], [2.516, 0.52, 11.806], [4.308, 3.884, 6.388], [10.237, -0.104, 12.266], [6.055, 2.312, 9.614], [9.495, 9.501, 8.804], [7.973, 9.884, 5.264], [5.726, 4.216, 5.664], [7.394, 2.097, 5.532], [3.8, 10.243, 7.493], [6.726, 1.289, 11.909], [7.485, 3.846, 7.581], [7.305, 5.727, 9.395], [7.238, 3.66, 5.968], [0.405, 1.994, 6.748], [1.202, 3.511, 10.066], [5.973, 6.465, 11.509], [1.698, 5.361, 7.734], [1.486, 9.809, 15.021], [2.68, 9.256, 8.115], [4.237, 3.847, 10.709], [3.371, 9.912, 10.98], [9.632, 1.924, 10.631], [7.784, 0.582, 7.594], [1.443, 4.853, 6.204], [3.001, 4.612, 5.693], [4.77, 0.15, 10.664], [8.394, 4.509, 5.19], [8.338, 4.94, 8.439], [3.43, 1.327, 7.388], [1.965, 6.646, 8.674], [0.536, 7.417, 8.731], [3.468, 7.492, 14.922], [4.382, 4.26, 7.992], [9.369, 4.254, 9.443], [0.031, 8.687, 7.86], [7.431, 8.528, 7.436], [2.466, 9.684, 9.652], [3.594, 8.523, 11.728], [5.542, 0.165, 16.466], [0.649, 3.451, 6.111], [0.347, 5.81, 5.401], [7.098, 10.16, 9.804], [4.195, 2.248, 6.301], [9.213, 5.822, 5.716], [9.158, 5.789, 7.343], [6.182, 0.878, 10.412], [9.852, 1.128, 5.868], [9.658, 5.439, 13.957], [9.912, 1.435, 12.118], [8.248, 0.815, 6.04], [3.086, 7.684, 8.055], [8.273, 8.459, 6.021], [10.147, 2.132, 8.143], [9.926, 6.243, 12.494], [4.657, 3.187, 9.277], [3.798, 1.894, 8.86], [6.272, 7.277, 15.402], [8.676, 6.393, 11.507], [8.088, 9.906, 13.501], [9.214, 0.435, 20.374], [5.29, 9.272, 21.074], [2.876, 2.098, 18.044], [4.016, 2.129, 22.272], [5.489, 5.592, 20.762], [10.125, 3.971, 16.85], [5.55, 8.912, 19.05], [4.311, 3.461, 18.053], [9.518, 7.318, 19.824], [4.86, 5.47, 18.676], [1.554, 3.813, 15.013], [2.91, 7.154, 22.018], [7.888, 9.309, 17.776], [1.122, 3.805, 20.579], [5.383, 2.059, 20.732], [7.844, 0.392, 21.91], [0.452, 5.801, 20.562], [6.258, 5.711, 15.011], [9.875, 1.642, 15.875], [6.397, 0.137, 18.173], [2.67, 3.808, 21.881], [3.471, 9.109, 22.467], [9.072, 3.194, 19.907], [7.218, 6.449, 19.66], [0.051, 2.003, 20.839], [9.594, 7.162, 15.172], [6.089, 7.54, 21.564], [6.938, 5.38, 22.259], [3.876, 3.712, 20.236], [6.404, 3.778, 20.355], [0.697, 2.282, 12.814], [8.804, 8.913, 21.872], [1.215, 7.75, 21.109], [7.007, 3.091, 13.233], [0.487, 1.59, 18.774], [1.314, 7.958, 17.505], [9.439, 2.413, 17.89], [8.065, 7.014, 21.433], [6.078, 7.36, 17.039], [9.212, 2.062, 22.391], [2.383, 8.582, 14.421], [1.539, 2.138, 22.444], [1.64, 5.563, 22.323], [1.194, 0.146, 20.903], [3.31, 4.661, 16.694], [4.422, 7.428, 18.289], [9.822, 7.797, 17.125], [5.514, 1.992, 18.664], [10.301, 9.242, 20.31], [3.943, 7.182, 20.36], [7.699, 8.044, 15.195], [2.155, 0.306, 18.45], [6.227, 9.949, 22.65], [3.679, 4.011, 14.755], [2.838, 8.8, 18.655], [1.289, 6.103, 18.559], [5.14, 3.926, 13.245], [10.039, 3.201, 14.673], [1.349, 4.922, 16.766], [0.444, 9.514, 18.53], [7.976, 3.706, 21.757], [0.985, 6.576, 15.828], [6.507, 0.331, 20.345], [8.368, 5.9, 16.49], [8.905, 2.174, 13.198], [6.737, 2.144, 22.24], [9.368, 5.438, 21.769], [3.893, 0.333, 20.396], [4.095, 5.42, 22.281], [8.033, 7.322, 17.964], [2.769, 0.528, 22.042], [7.871, 1.365, 17.5], [3.911, 6.455, 11.752], [5.541, 1.419, 15.598], [1.349, 4.913, 10.639], [7.386, 4.214, 11.701], [9.449, 9.326, 12.998], [3.268, 7.385, 16.562], [7.511, 5.023, 15.55], [9.959, 7.764, 13.16], [4.817, 2.789, 15.937], [1.963, 0.695, 14.368], [6.509, 1.291, 14.386], [1.919, 9.963, 16.584], [3.201, 2.67, 13.115], [8.374, -0.094, 15.665], [4.249, 3.315, 12.126], [10.412, 9.373, 15.023], [7.022, 0.394, 13.189]]}, "notes_on_the_results": {"known_limit": "Where our DFT code holds a lanthanide's 4f shell in the core, it uses pslibrary's PAW files with an added f projector. That projector was set by agreement with VASP, so a repeat in VASP isn't wholly independent. "}, "run_times": ["melt and quench of 2 cells with the learned potential PET-MAD, 64 runs (161 atoms): 2,638 to 6,477 s each on 4 vCPUs (AMD EPYC, Intel Xeon).", "r²SCAN relaxation in our DFT code, 128 runs (161 atoms): 132 to 972 s each on 16 vCPUs (AMD EPYC, Intel Xeon).", "HSE06 single point in our DFT code, 4 runs (161 atoms): 801 to 875 s each on 16 vCPUs (AMD EPYC, Intel Xeon)."]}